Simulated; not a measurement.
{"formula": "ZnP2O6", "space_group": "C2/c", "property": "point defect", "of": {"defect": "Dy on Zn's site"}, "method": {"name": "HSE06 supercell at one k-point, with the atoms held where r²SCAN left them after a search in PBEsol, and corrected for its size, with the 4f electrons of Dy held in the core, as many as Dy³⁺ has", "program": "VASP 6.6.1, with our DFT code for the band gap and the permittivities, and pydefect 0.10.1 for the correction", "known_error": "This sort of defect wasn't checked systematically, but donors' levels deeper than 0.1 eV were 0.3 eV from measured ones on average, and anion vacancies' 0.5 eV; any level at which the 4f shell of Dy gains or loses an electron is missing, and so is any charge that needs one."}, "notes": ["Charges from +1 to −1 were calculated, in a supercell of 72 atoms whose images lie 9.8 Å apart. There, at one mean-value k-point, away from Γ, VASP relaxed eleven defect structures with PBEsol, and then, with r²SCAN, the best at each charge that the defect held. A relaxation stops, often at its first step in the second functional, once it is predicted to gain under 4 meV more in the first or 8 meV in the second, and that gain is counted. One that runs out of steps may have up to 50 meV left. The size correction (after Kumagai and Oba) uses a static permittivity of 5.6 to 7.5 by axis.", "This Dy has its usual valence at a charge of +1, so at −1 the last electrons may be trapped on the host's atoms beside it. Only the nearest neighbours are listed, so longer bonds may be left out.", "The remaining notes are on the crystal's structure and ground state.", "The gap in r²SCAN is typically 20 to 30% too narrow, by our tests."], "caution": "Some of these results are doubtful; see the notes after them.", "structure": {"cell": {"a": 9.752, "b": 8.874, "c": 4.982, "beta": 108.44}, "sites": [["Zn", "4e", 0, 0.117, 0.25], ["P", "8f", 0.2132, 0.4101, 0.241], ["O", "8f", 0.125, 0.0734, 0.6578], ["O", "8f", 0.148, 0.494, 0.4584], ["O", "8f", 0.1495, 0.2571, 0.191]], "relaxed_in": "r²SCAN", "starting_structure": "a measured one from the Crystallography Open Database"}, "values": {"host_band_gap_eV": 7.08, "stable_charges": [1, -1], "transition_levels": [{"charges": "+1/-1", "above_valence_band_eV": 5.3, "below_conduction_band_eV": 1.78}]}, "ground_state": {"method": "r²SCAN", "program": "our DFT code", "energy_above_hull_meV_per_atom": 0, "magnetic_order": "none"}, "notes_on_the_results": {"notes": ["VASP then ran HSE06 on three of the defect's structures and on the perfect cell, with the atoms held. Those are the states that were stable in r²SCAN or might become so, and the hybrid hasn't tested any other charge. The valence-band top is the perfect cell's highest level, moved by r²SCAN's step from its k-point to the true top, and the gap of 7.1 eV is HSE06's by our DFT code.", "As the Fermi level rises through the gap, the defect's charge goes from +1 to −1. (+1/−1) lies 5.30 eV above the valence-band top and 1.78 eV below the conduction-band bottom. It takes more than one electron at once (negative U), and there the charge 0 lies 0.99 eV higher.", "Counting from the valence-band top, the study from r²SCAN's energies, in the same gap, has (+1/−1) at 5.22 eV.", "At a charge of +1, it has 6 O at 2.15 to 2.29 Å, where Zn had 6 O at 2.01 to 2.22 Å. At a charge of −1, it has 7 O at 2.21 to 2.41 Å, where Zn had 6 O at 2.01 to 2.22 Å, and one O atom has moved 1.2 Å towards the defect's site.", "The 4f electrons of Dy are held in the core, so any band edge, level or trapping that they would bring is left out. At a charge of −1 the extra electrons spread widely from each of the search's usual starting structures that settled in PBEsol, whose conduction band lies too low. So four distorted starting structures were relaxed again at a k-point where that band lies 0.69 eV higher. The lowest structure that kept those electrons localised was relaxed in r²SCAN at the usual k-point, and kept them there too.", "HSE06 often makes so wide a gap too narrow, by a few tenths of an eV or, in the widest, by over 2 eV, so levels may lie further from one edge or both than is given, and one just inside the true gap may be missed."]}, "run_times": {"this_property": ["Our DFT code, r²SCAN single point (18 atoms, 48 k-points): 9 s on 4 vCPUs (AMD EPYC).", "Our DFT code, HSE06 single point with band energies (18 atoms, 30 k-points, bands at 3 k-points): 57 s on 16 vCPUs (AMD EPYC).", "Our DFT code, r²SCAN single point with band energies (18 atoms, 90 k-points, bands at 4 k-points): 16 s on 4 vCPUs (AMD EPYC).", "Our DFT code, r²SCAN DFPT Γ-point phonons, permittivity and Born charges with their ground state (18 atoms, 48 k-points, further k-points of its own for the field's response): 29 s on 16 vCPUs (AMD EPYC).", "pydefect, finite-size charge corrections, 13 runs: 2 s each on 4 vCPUs (AMD EPYC), summing to 26 s.", "Its runs, timed or not, include those on the perfect crystal, and the semilocal search for the defect's structures."]}}